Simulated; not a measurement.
{"film": "TiAl", "face": "γ-TiAl(110)", "precursor": "Ti(N(CH3)2)4", "co_reactants": ["AlCl3", "H2"], "about": "A calculated cycle of thermal atomic layer deposition (ALD), in growth on one face of the film itself, so it says nothing of nucleation on another material. Its values are calculated, and use a measurement only where they say so. The precursor and the process may never have been tried, and volatility wasn't calculated. * marks an adsorbed species, (g) a gas and (s) a solid. Formulas show which atoms are joined, and no multiple bonds.", "caveat": "In rev-vdW-DF2's tests of this slab with Cl, CO and an adatom, a finer k-mesh than the energies' moved an energy of adsorption by up to 0.02 eV (1.3%), a wider cell (where the site was the same) by 0.02 eV (1.4%), and more held layers by 0.09 eV (6.0%), where the percentages are of those energies' mean size. The film is taken to be this form of the crystal, though it may grow in another, or be amorphous. The clean slab has no moment in rev-vdW-DF2, but r²SCAN+rVV10 has a magnetic state that is 5 meV an atom lower, which isn't used.", "series": ["Thermal ALD on γ-TiAl(110) with AlCl3 and then H2, in which the metal's precursor changes", "Thermal ALD on γ-TiAl(110) from Ti(N(CH3)2)4, in which the co-reactant changes", "Thermal ALD from Ti(N(CH3)2)4 and AlCl3 and then H2, in which the film or its face changes"], "conditions": "Ti(N(CH3)2)4 at 10 Pa for 2 s, then AlCl3 at 100 Pa for 10 s, then H2 at 100 Pa for 10 s, each followed by 5 s in vacuum. Single AlCl3 units are in equilibrium with larger molecules, which are taken to land as such units with no barrier.", "method": {"slab": "The slab was cut from the crystal at rev-vdW-DF2's lattice (a = 2.808, c = 4.064 Å), and is 8.4 Å thick, with its lowest 57% of atoms held and Al outermost. Its indices are those of the usual four-atom cell, whose a is √2 times that one. In rev-vdW-DF2 it had the lowest surface energy, by only 1 to 3%, of 8 endings of 5 low-index faces that aren't polar, each in its smallest cell, at chemical potentials midway between those of the film's equilibria with its two neighbouring solids.", "dft": "Plane-wave PAW DFT in our DFT code. Each adsorbed fragment and each step was calculated alone on a slab about 11 to 14 Å wide. Learned potentials proposed poses and paths, and rev-vdW-DF2 gave the structures and the adsorbates' harmonic vibrations. r²SCAN+rVV10, optB88-vdW and RPBE are single points on those. optB88-vdW is close kin to rev-vdW-DF2, so their agreement shows little. RPBE has no dispersion, and can leave a molecule unbound on those structures, which acts as a false barrier to its landing, so its kinetics means little for bulky precursors. r²SCAN+rVV10 would make this slab a magnet, so for states with a moment it ran without spin, and rev-vdW-DF2's change with spin was added. ", "network": "The steps were listed by rule: the loss of each ligand, the scissions of small fragments, chosen transfers of H and of ligands, and the ways to volatile products. A step outside that list may be faster. A metal complex or silane that any of our cycles doses is taken only in the pose in which it lands, even where a step makes it on the face. Some have a form that is lower by 0.2 to about 2 eV, so such a step can be far too slow. A larger ligand breaks down only by the one or two routes that a rough search with the learned potential PET-MAD found easiest, and takes H in one order. That choice matters: for one Ru precursor, adding other cycles' carbon fragments cut the growth 7 to 600 times, and the precursor's own deposition thousands of times. The co-reactant by itself runs on all this cycle's steps, which depend on the precursor's ligands, so its own deposit, and whether growth counts as self-limited, can differ greatly between cycles on one face.", "rates": "Harmonic transition-state theory, on the adsorbates' own modes less a saddle's lowest, with those under 50 cm⁻¹ raised to that, and ideal gases with their full entropy. There's no tunnelling, and equivalent paths count once. Diffusion and a molecule's landing in its adsorbed state are assumed to have no barrier. An atom joins or leaves a solid, with no barrier, as a bare adatom. On a flat face a lone one usually lies well above the solid, so the last ligand may leave more easily at a real step or island. A metal atom can also do so with one of the face's O, as at a kink, and in a further run with one halogen. Either can give etching, which may or may not be real. Where DFT's layers of a compound film's own elements, or of Al or Zn, gather into islands, atoms also pass straight between those and the solids, which can speed etching as well as growth, though a step's values are a lone adatom's. Other atoms first have to leave theirs.", "simulation": "Our own mean-field rate equations, with 15 sites a nm² and nothing fitted to measurements, ran from the clean face for up to 100 cycles. Residues can go on building up for thousands, so even a growth that isn't marked as still changing may later fall, or stop. By-products never return, one with a metal, Si or B but no C or H leaves no faster than its vapour pressure in that functional allows (where it isn't also a reactant, and the calculated solids and 100 Pa of O2 can make it up; RPBE's is often many powers of ten above the others', and can give false etching), and the face keeps its structure. In a cycle, residues stay on top and block the face, and a solid that their chemical potentials favour is only noted. The precursor was also run by itself, on the steps that all its cycles on this face share, and once more with its metal's carbides, nitrides, oxides and phosphides free to grow and one atomic layer of the film within reach. Any carbon of its own can also become graphite, with no barrier, in a third such run, and in no other. In those three its own O, and its N except on a nitride, are crowded as its other fragments are. No other solid has a surface of its own, so the model can miss the growth of an oxide that ends a real window. The cycles ended sooner only where they repeated exactly, or were very slow to integrate. Any others are marked as still changing if their deposit varied by over 5% plus 0.005 atoms a nm² in the last 30, unless they swing. A swing's mean can depend on the time steps. The metal and each calculated compound of the film's two elements can grow, with no barrier to nucleation or to mixing, though a bare metal atom reaches a compound only through its pure solid, and one atomic layer of the earlier film can react in each cycle, or in the whole of a reactant's run by itself. Many windows rest on that depth. Bare foreign adatoms that are under 1e-20 a site name no solid, unless the face also holds islands of them, or bare carbon chains.", "crowding": "A fragment's binding weakens as in DFT's layers of it, or of one with the same two or more atoms other than H, and steeply beyond the densest, which a small cell can make too sharp for a large ligand. Any other, and NH3, is raised by the layer's spreading pressure times its van der Waals footprint, and if it's volatile by at most its binding. Any attraction in DFT's layers is left out, unless single atoms gather into islands. A gas with a calculated vapour pressure counts as volatile above 1e-4 Pa, a sharp switch that can itself start or stop the growth. Only this cycle's own layers lend their curves, so another cycle on this face may crowd the same fragment differently. A molecule that may lie on top of the layer takes almost no room, so one that evaporates slowly can pile up past a layer. A metal complex's saddle is raised as its reactants are, and any other by the mean of its two sides. There are no hydrogen bonds between unlike species, so NH3 and H2O are hindered too much. In 5678 of our rev-vdW-DF2 calculations of a fragment or a saddle in a layer of another, made after this rule was chosen, the mean rise was 0.52 eV, and 0.80 eV by this rule, whose mean error was 0.50 eV (77% of the rises' mean size). 40% of those layers were of O, CO, Cl or F, and 75% on pure metals. A full layer can jam, since a step's products need their whole size in it, which can give a false lack of growth. Growth can be very sensitive to those sizes: making one residue 7% smaller cut one cycle's a hundredfold, and giving fragments that differ only in H their own sizes, in place of one, moved some onsets by over 200 K, in several functionals alike. The model also assumes that H crowds only H, that bare metal atoms crowd only each other, that a co-reactant's own O, N, halogen, Si, B, Al or Zn species crowd only each other (but for O beside a halide or oxide precursor), and that all the rest crowd each other. In DFT's layers those groups do crowd each other. The assumption stands in for a real layer's defects and for reactions on top of it, so the groups' amounts can add up to more than a real face holds. One further run has a single group. Where a layer was calculated in two cells, and its lone fragment binds more strongly in the wider one than in the narrower, that gain is left out, as is any smaller repulsion."}, "checks_against_measurements": ["This model missed our pass mark against published processes (70% of each outcome right, and temperatures within 50 K, better than guessing their median and 75% in order). So did an earlier version, whose cases guided its changes. It ran at its own doses, on flat faces, and is fitted to no case, but wasn't built blind to any. Growth counted, self-limited or not, at any temperature that the paper tried, unless one foreign solid stayed favoured. The figures are rev-vdW-DF2's. Its new cases are too few for a pass. Of 6 processes that grew the metal, it grew it in 3, but all of those are just old cases with one more dose. In 6 that grew an oxide or a nitride, it grew no metal, but nothing else either. For 7 precursors, its temperatures of decomposition were a mean 219 K from the published ones (42% of the absolute temperature; +162 K with its sign), or 120 K (23%; +40 K) if their carbon can become graphite, against 85 K for guessing their median. Many of the published ones are only upper bounds, and one is disputed. On the old cases, which are no test of the changes, it grew the metal in 19 of the 24 that did (RPBE in 4, and rev-vdW-DF2 in 2 if every adsorbate crowds every other), and wrongly in 3 of the 11 that didn't. It was off by 78 K (16%; +58 K) in 18 lowest reported temperatures of growth, against 47 K for guessing, and by 267 K (50%; +255 K) in 8 of decomposition, or 126 K (24%; +37 K) with graphite, against 86 K. Temperatures outside 50 to 650 °C count as those ends, and without graphite 9 of the 15 precursors didn't decompose below 650 °C. Most of the processes that grew the metal burn the ligands of Ru, Rh or Ir, and none confirms the model's growth from a chloride, or of a silicide or an aluminide.", "Against the tabulated enthalpies of 26 whole reactions of 12 precursors (halides, carbonyls and RuO₄), for each molecule of precursor, the mean absolute error was 1.57 eV (47% of the mean size) in rev-vdW-DF2, 1.59 (47%) in r²SCAN+rVV10, 1.94 (57%) in optB88-vdW and 1.76 (52%) in RPBE. Every one was too far uphill in every method, so the methods' spread doesn't show this error. VASP repeated three of them in all but RPBE, and was a further 0.05 to 0.36 eV uphill (2% to 13% of the error). In rev-vdW-DF2, 93 differences between them of over 0.3 eV (5.1 on average) were 15% off, and 95% had the right sign. So rev-vdW-DF2 missed our pass mark (0.5 eV and 15%). For 3 that burn two precursors' ligands, the mean absolute error was 5.53 eV (8.9% of the mean size) in rev-vdW-DF2, 4.46 (7.1%) in r²SCAN+rVV10, 5.67 (9.1%) in optB88-vdW and 4.88 (7.8%) in RPBE. So rev-vdW-DF2 missed our pass mark (the same).", "Against 15 barriers of small molecules on Ru, Rh, Ir and NiAl, derived from measurements (three are those of functionals that match molecular beams, one of them RPBE), the mean absolute error was 0.41 eV (46% of the mean size) in rev-vdW-DF2, 0.50 (55%) in r²SCAN+rVV10, 0.35 (39%) in optB88-vdW and 0.16 (18%) in RPBE. On average rev-vdW-DF2 put the 7 from the gas 0.56 eV (77%) too low, the 5 splittings on the surface 0.29 eV (31%) too low and the 3 recombinations 0.28 eV (22%) too high. In rev-vdW-DF2, 29 differences between them of over 0.2 eV (0.87 on average) were 58% off, and 86% had the right sign. So rev-vdW-DF2 missed our pass mark (0.2 eV and 25%, with differences under 50% off and 85% right in sign). RPBE met it. Trends between faces are barely tested. No measured case had a halogen, a precursor or a large ligand, or was on Mo or a silicide.", "Against 9 binding energies of H, O and small molecules on Ru, Rh and Ir, derived from measurements, the mean absolute error was 0.33 eV (29% of the mean size) in rev-vdW-DF2, 0.49 (43%) in r²SCAN+rVV10, 0.33 (29%) in optB88-vdW and 0.29 (25%) in RPBE. In rev-vdW-DF2, all of them were too strong. RPBE's error is mostly that of NH₃ and two alkanes, which it binds too weakly or not at all. In rev-vdW-DF2, 7 differences between them of over 0.2 eV (0.61 on average) were 25% off, and 100% had the right sign. So rev-vdW-DF2 missed our pass mark (0.2 eV and 25%, with differences under 50% off and 85% right in sign). Trends between faces are barely tested. No measured case had a halogen, a precursor or a large ligand, or was on Mo or a compound."], "this_network": {"fragments": 70, "steps": {"with a saddle": 105, "with no saddle on their lowest proposed path": 3, "dropped, since a fragment of theirs falls apart by itself": 1}, "layers": 16}, "how_steps_are_given": "Each functional's list is the reaction energy and the barrier (electronic, in eV), and log10 of the rate constant per second at 200, 300 and 400 °C. All are for the bare face, and count from reactants that lie apart, so crowding changes them. A rate is the constant times each reactant's coverage, and a landing's is for one site at its dose's pressure. The bonds and the prefactor are rev-vdW-DF2's, and the prefactor goes with the electronic barrier at 300 °C. The lists of fastest steps rank only scissions, chosen transfers and desorption, and not additions or most other reverse steps, which may be faster.", "cycle": {"simulation": "rev-vdW-DF2's at 400 °C", "outcome": "etching, with solid C favoured; a dose converts or removes nearly all of the main solid within reach, so the amounts may depend on that assumed depth", "route": "A closed route for one unit of film, which doesn't run at any useful rate. It's pieced together from the commonest steps in any of that simulation's cycles, with a preference for taking up a co-reactant and for ordinary by-products. On balance this route takes up no H2.", "net": {"reaction": "Ti(N(CH3)2)4(g) + 1/2 [AlCl3]2(g) → TiAl(s) + 4 CH3NCH2(g) + 1/2 H2(g) + 3 HCl(g)", "electronic energy, and free energy at 200, 300 and 400 °C with each gas at 1 bar, in eV": {"rev-vdW-DF2": [9.43, 4.65, 3.79, 2.94], "r²SCAN+rVV10": [10.21, 5.43, 4.57, 3.72], "optB88-vdW": [9.83, 5.05, 4.19, 3.34], "RPBE": [8.09, 3.31, 2.46, 1.6]}, "agreement": "The functionals agree on the sign at 300 °C, where they differ by up to 2.11 eV, or 56% of its mean size.", "by_other_methods": {"about": "Enthalpy at 298 K, partly from measurement. The gases and the solid's free atoms are in each method, in Gaussians, with rev-vdW-DF2's vibrations. The atoms condense by their elements' measured enthalpies of sublimation (CRC Handbook, 2000), and a compound forms from its elements in rev-vdW-DF2. It has no spin–orbit coupling, whose lowering of a heavy atom would put deposition further downhill. No rate or simulation uses it. Against the tabulated enthalpies of 12 reductions of gaseous halides and oxides by H₂, the mean absolute error was 0.46 eV (20% of the mean size) in ωB97M-V, 0.55 (23%) in ωB97M(2) and 0.35 (15%) in CCSD(T). So ωB97M-V missed our pass mark (0.5 eV and 15%). On the 26 reactions by which the slabs' methods were checked, the mean absolute error was 0.72 eV (21% of the mean size) in ωB97M-V, 0.85 (25%) in ωB97M(2) and 0.32 (9.4%) in CCSD(T). On the 3 that burn ligands, the mean absolute error was 1.68 eV (2.7% of the mean size) in ωB97M-V, 1.68 (2.7%) in ωB97M(2) and 0.32 (2.1%) in CCSD(T) (on the 1 that gave a value). No scored case had Rh or Ir.", "enthalpy_at_25_°C_eV": {"CCSD(T)": 8.94, "ωB97M-V": 8.35, "ωB97M(2)": 8.73}}}, "doses": [{"dose": "Ti(N(CH3)2)4", "sum": "1/2 TiAl(s) + Ti(N(CH3)2)4(g) → 1/2 Ti3Al(s) + 4 CH3NCH2(g) + 2 H2(g)", "steps": [{"step": "Ti(N(CH3)2)4(g) → Ti(N(CH3)2)4*", "rev-vdW-DF2": [-1.58, 0.0, 3.7, 3.7, 3.7], "r²SCAN+rVV10": [-1.76, 0.0, 3.7, 3.7, 3.7], "optB88-vdW": [-1.74, 0.0, 3.7, 3.7, 3.7], "RPBE": [0.43, 0.43, -11.5, -10.4, -9.6]}, {"step": "Ti(N(CH3)2)4* → Ti(N(CH3)2)3* + N(CH3)2*", "rev-vdW-DF2": [-1.29, 0.07, 11.2, 11.3, 11.4], "r²SCAN+rVV10": [-1.34, 0.1, 10.9, 11.1, 11.2], "optB88-vdW": [-1.21, 0.1, 10.9, 11.0, 11.2], "RPBE": [-1.14, 0.29, 8.9, 9.4, 9.8], "bonds_at_the_saddle": "Ti–N 2.98 Å", "log10_prefactor": 11.9}, {"step": "Ti(N(CH3)2)3* → Ti(N(CH3)2)2* + N(CH3)2*", "rev-vdW-DF2": [0.0, 1.02, 2.4, 4.2, 5.5], "r²SCAN+rVV10": [0.09, 1.14, 1.1, 3.1, 4.6], "optB88-vdW": [0.04, 1.03, 2.3, 4.1, 5.4], "RPBE": [-0.04, 1.06, 2.0, 3.9, 5.2], "bonds_at_the_saddle": "Ti–N 3.17 Å", "log10_prefactor": 13.1}, {"step": "Ti(N(CH3)2)2* → Ti(CH3NCH2)(N(CH3)2)* + H*", "rev-vdW-DF2": [-0.28, 0.52, 8.4, 9.1, 9.7], "r²SCAN+rVV10": [-0.32, 0.56, 7.9, 8.8, 9.4], "optB88-vdW": [-0.26, 0.55, 8.1, 8.9, 9.5], "RPBE": [-0.14, 0.59, 7.6, 8.5, 9.2], "bonds_at_the_saddle": "C–H 1.59 Å", "log10_prefactor": 13.7}, {"step": "Ti(CH3NCH2)(N(CH3)2)* → Ti(N(CH3)2)* + CH3NCH2*", "rev-vdW-DF2": [1.08, 1.75, -5.6, -2.3, -0.1], "r²SCAN+rVV10": [1.22, 1.97, -7.9, -4.3, -1.7], "optB88-vdW": [1.15, 1.69, -4.9, -1.8, 0.4], "RPBE": [1.35, 1.77, -5.8, -2.5, -0.2], "bonds_at_the_saddle": "Ti–N 3.69 Å", "log10_prefactor": 13.1}, {"step": "Ti(N(CH3)2)* → Ti(CH3NCH2)* + H*", "rev-vdW-DF2": [-0.36, 0.54, 8.2, 9.0, 9.5], "r²SCAN+rVV10": [-0.4, 0.56, 7.9, 8.8, 9.4], "optB88-vdW": [-0.33, 0.58, 7.7, 8.6, 9.2], "RPBE": [-0.16, 0.64, 7.1, 8.1, 8.8], "bonds_at_the_saddle": "C–H 1.61 Å", "log10_prefactor": 13.7}, {"step": "Ti(CH3NCH2)* → Ti* + CH3NCH2*", "rev-vdW-DF2": [1.03, 1.69, -5.1, -2.0, 0.2], "r²SCAN+rVV10": [1.15, 1.94, -7.7, -4.1, -1.6], "optB88-vdW": [1.06, 1.69, -5.0, -1.9, 0.3], "RPBE": [1.29, 1.87, -7.0, -3.5, -1.1], "bonds_at_the_saddle": "Ti–N 2.95 Å", "log10_prefactor": 12.9}, {"step": "N(CH3)2* → CH3NCH2* + H*", "times": "2", "rev-vdW-DF2": [0.08, 1.21, 1.8, 3.8, 5.2], "r²SCAN+rVV10": [0.04, 1.27, 1.1, 3.2, 4.7], "optB88-vdW": [0.16, 1.28, 1.1, 3.2, 4.6], "RPBE": [0.51, 1.42, -0.4, 1.9, 3.6], "bonds_at_the_saddle": "C–H 1.54 Å", "log10_prefactor": 14.4}, {"step": "CH3NCH2* → CH3NCH2(g)", "times": "4", "rev-vdW-DF2": [1.55, 1.55, 2.1, 4.9, 6.9], "r²SCAN+rVV10": [1.66, 1.66, 1.0, 3.9, 6.0], "optB88-vdW": [1.52, 1.52, 2.4, 5.1, 7.0], "RPBE": [0.44, 0.44, 13.0, 13.1, 13.1], "log10_prefactor": 18.5}, {"step": "2 H* → H2*", "times": "2", "rev-vdW-DF2": [1.09, 1.64, -3.6, -0.4, 1.8], "r²SCAN+rVV10": [1.23, 1.78, -5.1, -1.7, 0.7], "optB88-vdW": [1.04, 1.61, -3.3, -0.1, 2.0], "RPBE": [0.81, 1.47, -1.8, 1.0, 3.1], "bonds_at_the_saddle": "H–H 0.78 Å", "log10_prefactor": 14.0}, {"step": "H2* → H2(g)", "times": "2", "rev-vdW-DF2": [0.05, 0.05, 11.7, 11.6, 11.5], "r²SCAN+rVV10": [0.04, 0.04, 11.8, 11.7, 11.6], "optB88-vdW": [0.06, 0.06, 11.6, 11.5, 11.5], "RPBE": [0.0, 0.0, 12.2, 12.0, 11.9], "log10_prefactor": 12.0}, {"step": "Ti* → Ti(s)", "reaction_energy_eV": {"rev-vdW-DF2": -0.58, "r²SCAN+rVV10": -0.61, "optB88-vdW": -0.57, "RPBE": -0.46}}, {"step": "3/2 TiAl(s) → 1/2 Ti3Al(s) + Al*", "times": "1/3", "reaction_energy_eV": {"rev-vdW-DF2": 0.91, "r²SCAN+rVV10": 1.05, "optB88-vdW": 0.88, "RPBE": 0.95}}, {"step": "3 Ti(s) + Al* → Ti3Al(s)", "times": "1/3", "reaction_energy_eV": {"rev-vdW-DF2": -1.37, "r²SCAN+rVV10": -1.55, "optB88-vdW": -1.34, "RPBE": -1.4}}]}, {"dose": "AlCl3", "sum": "1/2 Ti3Al(s) + 1/2 [AlCl3]2(g) → 3/2 TiAl(s) + 3 Cl*", "steps": [{"step": "[AlCl3]2(g) → 2 AlCl3*", "times": "1/2", "rev-vdW-DF2": [-2.74, 0.0, 4.6, 3.9, 2.5], "r²SCAN+rVV10": [-2.81, 0.0, 4.7, 4.5, 3.7], "optB88-vdW": [-2.7, 0.0, 4.7, 4.1, 2.8], "RPBE": [-1.53, 0.0, 2.6, 1.1, 0.0]}, {"step": "AlCl3* → AlCl2* + Cl*", "rev-vdW-DF2": [0.16, 0.22, 10.5, 10.9, 11.2], "r²SCAN+rVV10": [0.22, 0.28, 9.9, 10.4, 10.8], "optB88-vdW": [0.18, 0.23, 10.3, 10.8, 11.1], "RPBE": [0.14, 0.25, 10.2, 10.6, 11.0], "bonds_at_the_saddle": "Al–Cl 3.12 Å", "log10_prefactor": 12.8}, {"step": "AlCl2* → AlCl* + Cl*", "rev-vdW-DF2": [0.24, 0.32, 9.2, 9.8, 10.2], "r²SCAN+rVV10": [0.27, 0.36, 8.8, 9.5, 10.0], "optB88-vdW": [0.24, 0.3, 9.4, 10.0, 10.4], "RPBE": [0.21, 0.3, 9.4, 10.0, 10.4], "bonds_at_the_saddle": "Al–Cl 3.42 Å", "log10_prefactor": 12.6}, {"step": "AlCl* → Al* + Cl*", "rev-vdW-DF2": [0.84, 0.93, 2.5, 4.2, 5.4], "r²SCAN+rVV10": [1.01, 1.11, 0.6, 2.6, 4.1], "optB88-vdW": [0.84, 0.92, 2.6, 4.3, 5.5], "RPBE": [0.95, 1.04, 1.4, 3.3, 4.6], "bonds_at_the_saddle": "Al–Cl 3.69 Å", "log10_prefactor": 12.4}, {"step": "1/2 Ti3Al(s) + Al* → 3/2 TiAl(s)", "reaction_energy_eV": {"rev-vdW-DF2": -0.91, "r²SCAN+rVV10": -1.05, "optB88-vdW": -0.88, "RPBE": -0.95}}]}, {"dose": "H2", "sum": "3/2 H2(g) + 3 Cl* → 3 HCl(g)", "steps": [{"step": "H2(g) → H2*", "times": "3/2", "rev-vdW-DF2": [-0.05, 0.0, 5.8, 5.7, 5.7], "r²SCAN+rVV10": [-0.04, 0.0, 5.8, 5.7, 5.7], "optB88-vdW": [-0.06, 0.0, 5.8, 5.7, 5.7], "RPBE": [0.0, 0.0, 5.8, 5.7, 5.7]}, {"step": "H2* → 2 H*", "times": "3/2", "rev-vdW-DF2": [-1.09, 0.55, 4.8, 5.8, 6.5], "r²SCAN+rVV10": [-1.23, 0.55, 4.8, 5.8, 6.5], "optB88-vdW": [-1.04, 0.57, 4.6, 5.6, 6.3], "RPBE": [-0.81, 0.66, 3.6, 4.8, 5.6], "bonds_at_the_saddle": "H–H 0.78 Å", "log10_prefactor": 10.6}, {"step": "Cl* + H* → HCl*", "times": "3", "rev-vdW-DF2": [1.65, 1.72, -4.4, -1.3, 0.9], "r²SCAN+rVV10": [1.74, 1.82, -5.5, -2.2, 0.2], "optB88-vdW": [1.68, 1.77, -5.0, -1.7, 0.5], "RPBE": [1.41, 1.58, -3.0, -0.1, 1.9], "bonds_at_the_saddle": "Cl–H 1.45 Å", "log10_prefactor": 13.8}, {"step": "HCl* → HCl(g)", "times": "3", "rev-vdW-DF2": [0.25, 0.25, 11.6, 11.9, 12.1], "r²SCAN+rVV10": [0.24, 0.24, 11.6, 12.0, 12.2], "optB88-vdW": [0.27, 0.27, 11.3, 11.7, 11.9], "RPBE": [0.03, 0.03, 13.0, 13.1, 13.1], "log10_prefactor": 14.1}]}]}, "competing_reactions": {"fastest_steps_of_each_reactant_and_ligand": {"Ti(N(CH3)2)4*": [{"step": "Ti(N(CH3)2)4* → Ti(N(CH3)2)3* + N(CH3)2*", "values": "as above"}, {"step": "Ti(N(CH3)2)4* → Ti(N(CH3)2)4(g)", "rev-vdW-DF2": [1.58, 1.58, 6.8, 9.5, 11.3], "r²SCAN+rVV10": [1.76, 1.76, 4.9, 7.9, 10.0], "optB88-vdW": [1.74, 1.74, 5.1, 8.1, 10.2], "RPBE": [-0.43, 0.0, 13.0, 13.1, 13.1], "log10_prefactor": 23.4}, {"step": "Ti(N(CH3)2)4* → Ti(CH3NCH2)(N(CH3)2)3* + H*", "note": "Its top is the highest of several saddles.", "rev-vdW-DF2": [-0.38, 1.19, 2.2, 4.1, 5.5], "r²SCAN+rVV10": [-0.46, 1.25, 1.5, 3.6, 5.0], "optB88-vdW": [-0.25, 1.28, 1.3, 3.3, 4.8], "RPBE": [0.42, 1.49, -1.0, 1.4, 3.2], "bonds_at_the_saddle": "C–H 1.57 Å", "log10_prefactor": 14.6}], "AlCl3*": [{"step": "AlCl3* → AlCl2* + Cl*", "values": "as above"}, {"step": "AlCl3* → AlCl3(g)", "rev-vdW-DF2": [2.0, 2.0, -4.1, -0.6, 1.9], "r²SCAN+rVV10": [2.12, 2.12, -5.4, -1.6, 1.0], "optB88-vdW": [2.0, 2.0, -4.1, -0.5, 1.9], "RPBE": [1.22, 1.22, 4.2, 6.3, 7.7], "log10_prefactor": 17.0}], "H2*": [{"step": "H2* → H2(g)", "values": "as above"}, {"step": "H2* → 2 H*", "values": "as above"}], "N(CH3)2*": [{"step": "N(CH3)2* → CH3NCH2* + H*", "values": "as above"}, {"step": "N(CH3)2* → CH3N* + CH3*", "rev-vdW-DF2": [-0.42, 1.88, -5.5, -2.1, 0.2], "r²SCAN+rVV10": [-0.47, 1.97, -6.5, -3.0, -0.5], "optB88-vdW": [-0.47, 1.84, -5.1, -1.8, 0.5], "RPBE": [-0.35, 1.95, -6.3, -2.8, -0.4], "bonds_at_the_saddle": "C–N 2.12 Å", "log10_prefactor": 14.4}]}, "the_precursor_alone": {"about": "One dose and purge of the precursor on the clean face at 400 °C, in rev-vdW-DF2's simulation.", "gases_given_off_less_taken_up_per_nm2": {"H2(g)": 7.2, "Ti(N(CH3)2)4(g)": -0.61, "CH3NCH2(g)": 0.034, "HN(CH3)2(g)": 0.013}, "left_on_each_nm2": {"C*": 4.7, "Ti*": 0.18}, "one_of_its_routes": "1/2 TiAl(s) + Ti(N(CH3)2)4(g) → 1/2 Ti3Al(s) + 12 H2(g) + 8 C* + 4 N*", "steps": [{"step": "Ti(N(CH3)2)4(g) → Ti(N(CH3)2)4*", "values": "as above"}, {"step": "Ti(N(CH3)2)4* → Ti(N(CH3)2)3* + N(CH3)2*", "values": "as above"}, {"step": "Ti(N(CH3)2)3* → Ti(N(CH3)2)2* + N(CH3)2*", "values": "as above"}, {"step": "Ti(N(CH3)2)2* → Ti(N(CH3)2)* + N(CH3)2*", "rev-vdW-DF2": [0.72, 1.15, 0.6, 2.7, 4.1], "r²SCAN+rVV10": [0.85, 1.25, -0.5, 1.8, 3.4], "optB88-vdW": [0.72, 1.17, 0.4, 2.5, 4.0], "RPBE": [0.71, 1.18, 0.3, 2.5, 4.0], "bonds_at_the_saddle": "Ti–N 2.94 Å", "log10_prefactor": 12.8}, {"step": "Ti(N(CH3)2)* → Ti* + N(CH3)2*", "rev-vdW-DF2": [0.59, 1.03, 2.0, 3.8, 5.1], "r²SCAN+rVV10": [0.71, 1.15, 0.7, 2.8, 4.3], "optB88-vdW": [0.56, 1.03, 2.0, 3.9, 5.2], "RPBE": [0.62, 1.02, 2.1, 3.9, 5.2], "bonds_at_the_saddle": "Ti–N 2.98 Å", "log10_prefactor": 12.9}, {"step": "N(CH3)2* → CH3NCH2* + H*", "times": "4", "values": "as above"}, {"step": "CH3NCH2* → CH3NCH* + H*", "times": "4", "rev-vdW-DF2": [-0.46, 0.38, 10.7, 11.2, 11.5], "r²SCAN+rVV10": [-0.45, 0.41, 10.3, 10.8, 11.2], "optB88-vdW": [-0.46, 0.39, 10.6, 11.1, 11.4], "RPBE": [-0.34, 0.42, 10.2, 10.7, 11.2], "bonds_at_the_saddle": "C–H 1.67 Å", "log10_prefactor": 14.5}, {"step": "CH3NCH* → CH3NC* + H*", "times": "4", "rev-vdW-DF2": [-0.4, 0.25, 11.7, 12.0, 12.2], "r²SCAN+rVV10": [-0.46, 0.25, 11.7, 12.0, 12.2], "optB88-vdW": [-0.41, 0.26, 11.5, 11.9, 12.1], "RPBE": [-0.39, 0.25, 11.7, 12.0, 12.2], "bonds_at_the_saddle": "C–H 1.59 Å", "log10_prefactor": 14.2}, {"step": "CH3NC* → CH3N* + C*", "times": "4", "rev-vdW-DF2": [-0.69, 0.81, 4.7, 6.2, 7.2], "r²SCAN+rVV10": [-0.83, 0.82, 4.6, 6.1, 7.1], "optB88-vdW": [-0.76, 0.74, 5.5, 6.8, 7.7], "RPBE": [-0.5, 0.9, 3.8, 5.4, 6.5], "bonds_at_the_saddle": "C–N 1.98 Å", "log10_prefactor": 13.3}, {"step": "CH3N* → CH2N* + H*", "times": "4", "rev-vdW-DF2": [-0.18, 0.97, 2.7, 4.3, 5.5], "r²SCAN+rVV10": [-0.17, 1.04, 2.0, 3.7, 4.9], "optB88-vdW": [-0.2, 0.97, 2.7, 4.3, 5.5], "RPBE": [-0.07, 1.03, 2.1, 3.8, 5.0], "bonds_at_the_saddle": "C–H 1.57 Å", "log10_prefactor": 12.8}, {"step": "CH2N* → HCN* + H*", "times": "4", "rev-vdW-DF2": [-0.19, 0.61, 7.8, 8.7, 9.3], "r²SCAN+rVV10": [-0.18, 0.65, 7.3, 8.3, 9.0], "optB88-vdW": [-0.16, 0.66, 7.2, 8.2, 9.0], "RPBE": [-0.01, 0.76, 6.1, 7.3, 8.2], "bonds_at_the_saddle": "C–H 1.53 Å", "log10_prefactor": 14.0}, {"step": "HCN* → CH* + N*", "times": "4", "rev-vdW-DF2": [-1.24, 0.6, 7.4, 8.4, 9.2], "r²SCAN+rVV10": [-1.45, 0.62, 7.1, 8.2, 9.0], "optB88-vdW": [-1.29, 0.57, 7.6, 8.6, 9.3], "RPBE": [-1.13, 0.61, 7.2, 8.3, 9.1], "bonds_at_the_saddle": "C–N 1.85 Å", "log10_prefactor": 13.7}, {"step": "CH* → C* + H*", "times": "4", "rev-vdW-DF2": [-0.02, 1.17, 1.8, 3.8, 5.1], "r²SCAN+rVV10": [-0.05, 1.23, 1.2, 3.2, 4.7], "optB88-vdW": [-0.04, 1.19, 1.6, 3.6, 5.0], "RPBE": [0.1, 1.26, 0.8, 3.0, 4.5], "bonds_at_the_saddle": "C–H 1.67 Å", "log10_prefactor": 14.0}, {"step": "2 H* → H2*", "times": "12", "values": "as above"}, {"step": "H2* → H2(g)", "times": "12", "values": "as above"}, {"step": "Ti* → Ti(s)", "values": "as above"}, {"step": "3/2 TiAl(s) → 1/2 Ti3Al(s) + Al*", "times": "1/3", "values": "as above"}, {"step": "3 Ti(s) + Al* → Ti3Al(s)", "times": "1/3", "values": "as above"}]}, "by_thermodynamics": {"about": "Each reactant's most favourable overall reaction by itself or with the film, whatever its rate, among the calculated solids and this network's gases, by rev-vdW-DF2's free energy at 300 °C.", "Ti(N(CH3)2)4": {"reaction": "54 TiAl(s) + Ti(N(CH3)2)4(g) → 27 TiAl2(s) + 4 Ti2N(s) + 12 TiH2(s) + 8 TiC(s)", "electronic energy, and free energy at 200, 300 and 400 °C with each gas at 1 bar, in eV": {"rev-vdW-DF2": [-36.38, -34.68, -33.91, -33.19], "r²SCAN+rVV10": [-38.4, -36.69, -35.93, -35.21], "optB88-vdW": [-36.47, -34.77, -34.0, -33.28], "RPBE": [-26.66, -24.95, -24.19, -23.47]}, "agreement": "The functionals agree on the sign at 300 °C, where they differ by up to 11.74 eV, or 37% of its mean size."}, "AlCl3": {"reaction": "4 TiAl(s) + AlCl3(g) → 5/2 TiAl2(s) + 3/2 TiCl2(s)", "electronic energy, and free energy at 200, 300 and 400 °C with each gas at 1 bar, in eV": {"rev-vdW-DF2": [-2.17, -0.99, -0.77, -0.54], "r²SCAN+rVV10": [-2.38, -1.2, -0.97, -0.75], "optB88-vdW": [-2.23, -1.05, -0.82, -0.59], "RPBE": [-0.63, 0.55, 0.78, 1.0]}, "agreement": "The functionals disagree on the sign at 300 °C, where they differ by up to 1.75 eV, or 210% of its mean size."}, "H2": {"reaction": "2 TiAl(s) + H2(g) → TiAl2(s) + TiH2(s)", "electronic energy, and free energy at 200, 300 and 400 °C with each gas at 1 bar, in eV": {"rev-vdW-DF2": [-1.23, -0.45, -0.31, -0.16], "r²SCAN+rVV10": [-1.34, -0.57, -0.42, -0.27], "optB88-vdW": [-1.23, -0.45, -0.31, -0.16], "RPBE": [-0.86, -0.08, 0.07, 0.22]}, "agreement": "The functionals disagree on the sign at 300 °C, where they differ by up to 0.49 eV, or 177% of its mean size."}}, "decomposition_in_the_gas": {"method": "Single points in Gaussian bases in our DFT code, on PBE0-D3(BJ) structures, for the single steps that a search with the learned potential OrbMol-v2 found likeliest. Saddles have transition-state theory's rates, and bonds that break without one a ceiling, from rejoining at every collision. The rates are for 10 Pa of the vapour in 100 Pa of N2, and are forward ones alone, so less is lost where the products rejoin. Surfaces, chains and routes of several steps aren't counted, and can be far faster. Against 5 measured rates of silanes' and aluminium alkyls' eliminations at high pressure, the rates were off by a mean factor of 18.1 in ωB97M-V, 19.8 in PBE0-D3(BJ) and 86.0 in r²SCAN-D4. As free-energy barriers, in ωB97M-V, 8 differences between them of over 0.2 eV (0.68 on average) were 29% off, and 100% had the right sign. So ωB97M-V missed our pass mark (tenfold, with differences under 50% off and 85% right in sign). No transition metal's rate was checked, nor the slowing at low pressure. These rates aren't in the simulation.", "Ti(N(CH3)2)4": {"fastest_at_400_°C": "Ti(N(CH3)2)4 → Ti(CH3NCH2)(N(CH3)2)2 + HN(CH3)2", "log10 of the calculated channels' forward rate per second at 200, 300 and 400 °C": {"ωB97M-V": [-4.0, -1.0, 1.2], "PBE0-D3(BJ)": [-3.4, 0.4, 2.3], "r²SCAN-D4": [-4.3, -0.2, 2.1], "ωB97M(2)": [-3.9, -0.7, 1.4], "CCSD(T)": [-4.5, -0.7, 1.4]}}, "AlCl3": {"fastest_at_400_°C": "AlCl3 → AlCl2 + Cl", "log10 of a ceiling on the calculated channels' forward rate per second at 200, 300 and 400 °C": {"ωB97M-V": [-40.4, -30.4, -24.0], "PBE0-D3(BJ)": [-38.6, -28.8, -22.6], "r²SCAN-D4": [-38.8, -29.1, -22.9], "ωB97M(2)": [-39.3, -29.6, -23.4], "CCSD(T)": [-39.3, -29.6, -23.4]}, "notes_on_the_results": {"doubts": ["The splitting of Al2Cl6 isn't counted as decomposition. In ωB97M-V, 0.134% of the formula units in 10 Pa are single AlCl3 at 100 °C, and 99.8% at 400 °C. The total lacks their reactions with each other, and the oligomers' own channels."]}}, "H2": {"fastest_at_400_°C": "H2 → 2 H", "log10 of a ceiling on the calculated channels' forward rate per second at 200, 300 and 400 °C": {"ωB97M-V": [-39.8, -31.6, -25.8], "PBE0-D3(BJ)": [-38.0, -30.1, -24.5], "r²SCAN-D4": [-39.4, -31.3, -25.6], "ωB97M(2)": [-39.8, -31.6, -25.8], "CCSD(T)": [-40.2, -31.9, -26.1]}}}}, "simulated_growth": {"about": "Simulated every 25 °C. Growth is the metal's atoms a nm² in the last cycle, and counts from 0.15. It's unlimited, as in chemical vapour deposition, if it's over 30 or if a dose of the precursor by itself still deposits over a quarter as much after 200 to 1,900 s of it, on the shared steps, which lack any traps or routes that this cycle's add. That deposit may then still be changing, by tenfold or more. What one reactant deposits otherwise is named at about that share, and etching is a net loss of the metal. Such rates assume an endless supply of gas. Self-limited growth needn't be saturated, since the cycle may clear the residues that stop a reactant by itself. A window is where growth is self-limited, the metal's share of the deposit is within 9 at.% of the film's, the precursor doesn't go on depositing with its residues, and no foreign solid is named. One is named only if it's favoured at the end of every dose (in unlimited growth, of the precursor's), among the elements and the incomplete set of compounds, nearly all binary, that were calculated. The face also has to hold over one atom a nm² of each of its foreign elements, even if only in whole ligands, so a solid may be favoured within a window too. Of several, the one that gains most for each of its atoms is named, though another may be more stable. All four functionals put every checked deposition from a halide, a carbonyl or RuO4 too far uphill, by about half of its enthalpy's mean size, so a lack of growth, or etching, may be false even where they agree.", "doubt": "The precursor's carbon has no sink in the model's main runs, so any that stays shuts the face, and limits the growth by assumption. A lack of deposition by the precursor alone, or a window's upper end, is therefore no sign that it's stable. In the other limit, if its carbon can also become graphite with no barrier, which may be too easy, the precursor alone still stops up to 650 °C in rev-vdW-DF2. Other residues, or fragments that don't reach bare C, can still shut the face, so that is no sign of stability either. In rev-vdW-DF2 at 325 to 400 °C a dose converts or removes nearly all of the main solid in the one layer within reach, so with a deeper reach it might go on. Near or below the simulated amounts of C* and Cl*, DFT's layers rebuild the face or react, so their saturation is unsure, and a real face may go on reacting.", "rev-vdW-DF2": {"outcomes": {"50 to 175 °C": "no growth of TiAl, with solid TiC favoured", "200 to 300 °C": "etching, with solid TiC favoured", "325 °C": "etching, with solid TiC favoured; a dose converts or removes nearly all of the main solid within reach, so the amounts may depend on that assumed depth", "350 to 650 °C": "etching, with solid C favoured; a dose converts or removes nearly all of the main solid within reach, so the amounts may depend on that assumed depth"}, "°C": [100, 150, 200, 250, 300, 350, 400], "Ti in a cycle": [0, -0.024, -0.25, -0.54, -1.6, -7.5, -7.5], "Al in a cycle": [0, -0.024, -0.25, -0.54, -1.6, -7.5, -7.5], "Ti from the precursor alone, with no sink for its carbon": [-0.0056, 0, 0, 0, 0.016, 0, 0], "Ti from the precursor alone, if its residues can form solids, and its carbon graphite, with no barrier": [0, 0, 0, 0, 0.028, 0.011, 0.013], "C left in broken ligands by its first dose": [3.6, 4.8, 5.0, 5.5, 5.7, 5.4, 4.8], "at_175_°C_where_the_cycles_give_no_growth": {"left_on_each_nm2": {"H*": 4.6, "AlCl2*": 3.1, "Ti(CH3NCH2)(N(CH3)2)*": 1.4, "C*": 1.2}}}, "r²SCAN+rVV10": {"outcomes": {"50 to 250 °C": "no growth of TiAl, with solid TiC favoured", "275 to 350 °C": "etching, with solid TiC favoured", "375 °C": "no growth of TiAl, with solid TiC favoured", "400 to 450 °C": "etching, with solid TiC favoured", "475 °C": "etching, with solid TiC favoured; a dose converts or removes nearly all of the main solid within reach, so the amounts may depend on that assumed depth", "500 to 650 °C": "etching, with solid C favoured; a dose converts or removes nearly all of the main solid within reach, so the amounts may depend on that assumed depth"}, "°C": [100, 150, 200, 250, 300, 350, 400], "Ti in a cycle": [0, -0.011, -0.033, -0.14, -0.33, -0.15], "Al in a cycle": [0, 0.012, -0.033, -0.14, -0.33, -0.15], "Ti from the precursor alone, with no sink for its carbon": [-0.011, 0, 0, 0, 0, 0.006, 0], "Ti from the precursor alone, if its residues can form solids, and its carbon graphite, with no barrier": [-0.013, 0, 0, 0, 0, 0.014, 0.019], "C left in broken ligands by its first dose": [4.6, 4.8, 5.0, 5.4, 5.8, 5.8]}, "optB88-vdW": {"outcomes": {"50 to 150 °C": "no growth of TiAl, with solid TiC favoured", "175 to 275 °C": "etching, with solid TiC favoured", "300 °C": "etching, with solid TiC favoured; a dose converts or removes nearly all of the main solid within reach, so the amounts may depend on that assumed depth", "325 to 650 °C": "etching, with solid C favoured; a dose converts or removes nearly all of the main solid within reach, so the amounts may depend on that assumed depth"}, "°C": [100, 150, 200, 250, 300, 350, 400], "Ti in a cycle": [0, -0.051, -0.74, -6.7, -7.5, -7.5], "Al in a cycle": [0, -0.051, -0.74, -6.7, -7.5, -7.5], "Ti from the precursor alone, with no sink for its carbon": [0, 0, 0, 0, 0.02, 0, 0], "Ti from the precursor alone, if its residues can form solids, and its carbon graphite, with no barrier": [-0.0055, 0, 0, 0, 0.029, 0, 0.013], "C left in broken ligands by its first dose": [2.9, 4.6, 4.7, 4.9, 5.4, 7.2, 7.4], "at_150_°C_where_the_cycles_give_no_growth": {"left_on_each_nm2": {"H*": 4.4, "AlCl2*": 2.9, "Ti(CH3NCH2)(N(CH3)2)*": 2.0, "Cl*": 1.1}}}, "RPBE": {"outcomes": {"50 to 200 °C": "no growth of TiAl", "225 to 250 °C": "etching", "275 to 650 °C": "etching; a dose converts or removes nearly all of the main solid within reach, so the amounts may depend on that assumed depth"}, "°C": [100, 150, 200, 250, 300, 350, 400], "Ti in a cycle": [0, -0.0073, -0.092, -1.4, -7.5, -7.5, -7.5], "Al in a cycle": [0, -0.0073, -0.092, -1.4, -7.5, -7.5, -7.5], "Ti from the precursor alone, with no sink for its carbon": [0, 0, 0, 0, 0, 0, 0], "Ti from the precursor alone, if its residues can form solids, and its carbon graphite, with no barrier": [0, 0, 0, 0, 0, 0, 0], "C left in broken ligands by its first dose": [0, 0, 0, 0, 0, 0, 0], "at_200_°C_where_the_cycles_give_no_growth": {"left_on_each_nm2": {"AlCl*": 0.88, "Al*": 0.72, "H*": 0.38}}}, "rev-vdW-DF2, if every adsorbate crowds every other": {"50 to 275 °C": "no growth of TiAl, with solid TiC favoured", "300 to 350 °C": "etching, with solid TiC favoured", "375 °C": "etching, with solid TiC favoured; a dose converts or removes nearly all of the main solid within reach, so the amounts may depend on that assumed depth", "400 to 650 °C": "etching, with solid C favoured; a dose converts or removes nearly all of the main solid within reach, so the amounts may depend on that assumed depth"}, "rev-vdW-DF2, if a metal atom can join or leave the film with one halogen, as at a kink": {"50 to 150 °C": "no growth of TiAl, with solid TiC favoured", "175 to 275 °C": "etching, with solid TiC favoured", "300 °C": "etching, with solid TiC favoured; a dose converts or removes nearly all of the main solid within reach, so the amounts may depend on that assumed depth", "325 to 650 °C": "etching, with solid C favoured; a dose converts or removes nearly all of the main solid within reach, so the amounts may depend on that assumed depth"}}, "one_simulated_cycle": {"about": "Cycle 100 of rev-vdW-DF2's simulation at 400 °C, on each nm². Only the largest amounts are given.", "doses": [{"dose": "Ti(N(CH3)2)4", "gases_given_off_less_taken_up": {"AlCl(g)": 0.072, "TiCl4(g)": 0.048, "H2(g)": 0.0064}, "left_after_its_purge": {"C*": 8.3, "N*": 4.2, "TiCl2*": 0.77, "Al*": 0.18, "AlCl*": 0.1}, "change_in_solids": {"TiAl(s)": -1.4, "TiAl2(s)": 0.41, "Al3Ti(s)": 0.054}}, {"dose": "AlCl3", "gases_given_off_less_taken_up": {"AlCl(g)": 30, "AlCl3(g)": -22, "TiCl4(g)": 7.5, "[AlCl3]2(g)": -0.25, "AlHCl2(g)": 0.0099}, "left_after_its_purge": {"Cl*": 8.8, "C*": 8.3, "N*": 4.2}, "change_in_solids": {"TiAl(s)": -6.2, "TiAl2(s)": -0.41, "Al3Ti(s)": -0.054}}, {"dose": "H2", "gases_given_off_less_taken_up": {"HCl(g)": 6.7, "H2(g)": -3.4}, "left_after_its_purge": {"C*": 8.3, "N*": 4.2, "Cl*": 2.1}, "change_in_solids": {}}]}, "simulated_window_up_to_400_°C": {"rev-vdW-DF2": "none", "r²SCAN+rVV10": "none", "optB88-vdW": "none", "RPBE": "none", "agreement": "No functional has one.", "rev-vdW-DF2, if every adsorbate crowds every other": "none", "rev-vdW-DF2, if a metal atom can join or leave the film with one halogen, as at a kink": "none"}}